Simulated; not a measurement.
{"formula": "Sc2NiIrAl4", "space_group": "Amm2", "property": "surface energy and work function", "of": {"face": "(1 0 2)", "terminations": ["Sc, with Al at 0.51 Å beneath it as cut", "Sc, with Al at 0.62 Å beneath it as cut"]}, "method": {"name": "r²SCAN on a slab", "program": "dft", "known_error": "In our r²SCAN tests, work functions were 0.2 eV too low on average and up to 0.7 (37 faces of 16 crystals), and five elements' mean surface energies within 21% of measurement; compounds' are untested."}, "notes": ["The slab has no spin, so any moment that Ni would take up at the face is left out.", "The surface stress is rough: in our test on one face of a metal, it went from 0.8 to 1.9 N/m with the mesh and the thickness.", "The cut breaks 23.7 Sc–Al (2.96 to 3.04 Å), 8.9 Al–Al (2.90 to 2.91 Å), 5.9 Sc–Ir (2.90 Å), 5.9 Sc–Ni (2.94 Å), 3.0 Ir–Al (2.51 Å), 3.0 Ni–Al (2.43 Å) and 3.0 Sc–Sc (3.66 Å) bonds per nm², for the two new faces together.", "The slab's two sides differ, so its energy and stress are their means, and any pair of numbers is in the order of the terminations.", "The slab is bare and stoichiometric. A learned potential (PET-OMat) chose its cut and starting positions, from which r²SCAN relaxed it, with its middle held. A reconstruction may have been missed, and no other thickness was tried.", "The values leave out spin–orbit coupling."], "structure": {"cell": {"a": 6.84, "b": 4.047, "c": 9.549}, "sites": [["Sc", "2a", 0, 0, 0], ["Sc", "2b", 0.5, 0, 0.137], ["Ni", "2a", 0, 0, 0.276], ["Ir", "2b", 0.5, 0, 0.8544], ["Al", "4c", 0.191, 0, 0.7125], ["Al", "4c", 0.2945, 0, 0.4183]], "relaxed_in": "r²SCAN", "starting_structure": "a calculated one from the Open Quantum Materials Database", "slab": {"atoms": 24, "thickness_A": 11.7, "surface_cell": {"a": 4.05, "b": 8.58, "gamma": 76.4}}}, "values": {"mean_surface_energy_J_per_m2": 1.76, "work_function_eV": [3.87, 3.77], "mean_tensile_surface_stress_averaged_over_directions_N_per_m": 0.8, "outer_atoms_move_out_from_slab_middle_A": [{"Sc": -0.23}, {"Sc": -0.23}]}, "ground_state": {"method": "r²SCAN", "program": "dft", "energy_above_hull_meV_per_atom": 40, "magnetic_order": "none"}, "notes_on_the_results": {"notes": ["Another cut of this face gives 1.8 J/m², as the mean of its two sides."]}, "run_times": {"this_property": ["The learned potential PET-OMat, first guess at the structure, which DFT may not use (8 atoms): 10 s on 4 vCPUs (AMD EPYC).", "The learned potential PET-OMat, screening and relaxations of candidate slabs, 3 runs (at most 112 atoms): from 28 s (1 face) to 2.9 min (13 faces) on 16 vCPUs, summing to 4.0 min.", "r²SCAN relaxation in a fixed cell, 5 runs (cell with vacuum): from 25 s (16 atoms, 81 k-points, 4 steps) to 1.9 min (48 atoms, 27 k-points, 6 steps) on 16 vCPUs (Intel Xeon), summing to 5.1 min.", "r²SCAN single point, 10 runs: from 20 s (8 atoms, 1,568 k-points) to 2.2 min (48 atoms, 56 k-points, cell with vacuum) on 16 vCPUs, summing to 9.6 min.", "Together these used 5.0 vCPU-hours.", "These runs were for 5 cuts of its faces together."]}}